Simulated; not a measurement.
{"formula": "BaGaF5", "space_group": "P2_12_12_1", "property": "band gap", "method": {"name": "HSE06, without phonons or spin–orbit coupling, but for the values that name the coupling", "program": "dft"}, "caution": "The crystal's structure or ground state is in some doubt; see the notes after the results.", "values": {"band_gap_eV": 8.54, "gap_type": "direct", "valence_top_at": "Γ", "conduction_bottom_at": "Γ", "least_direct_gap_eV": 8.54, "band_gap_with_spin_orbit_eV": 8.53}, "structure": {"cell": {"a": 4.93, "b": 5.679, "c": 13.933}, "sites": [["Ba", "4a", 0.2243, 0.1561, 0.1586], ["Ga", "4a", 0.1802, 0.1428, 0.4152], ["F", "4a", 0.0158, 0.8619, 0.002], ["F", "4a", 0.0356, 0.8945, 0.4846], ["F", "4a", 0.1189, 0.648, 0.1701], ["F", "4a", 0.1612, 0.0731, 0.8295], ["F", "4a", 0.1905, 0.6018, 0.8447]], "relaxed_in": "r²SCAN", "starting_structure": "a measured one from the Crystallography Open Database"}, "ground_state": {"method": "r²SCAN", "program": "dft", "energy_above_hull_meV_per_atom": 0, "band_gap_eV": 7.11, "magnetic_order": "none"}, "notes_on_the_results": {"notes": ["The gap with spin–orbit coupling is HSE06's, less the 0.01 eV that the coupling takes from the gap in r²SCAN on this structure.", "The remaining notes are on the crystal's structure and ground state.", "Learned potentials relaxed some other structures of this formula and put them higher, and DFT didn't calculate them, so one may still be lower."], "on_the_method": {"known_error": "In our tests on 19 halides to which it gave over 6 eV, HSE06 was 2 eV narrower than the measured gap on average."}}, "run_times": {"this_property": ["HSE06 single point with band energies (28 atoms, 18 k-points, bands at 1 k-point): 46 s on 16 vCPUs (AMD EPYC).", "r²SCAN+SOC single point with band energies (28 atoms, 24 k-points, with a search for the band edges over many further k-points): 1.9 min on 16 vCPUs (AMD EPYC).", "Together these used 42 vCPU-minutes.", "Of these, the runs added for a study of the band edges with spin–orbit coupling (methods run: r²SCAN+SOC) used 30 vCPU-minutes.", "A calculation may also rest on runs that weren't added for it."]}}